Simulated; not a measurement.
{"material": "ZrO2 with Y on 6.25% of the cation sites and Nb on 6.25% of the cation sites, stress-free", "wanted": "its permittivity, stiffness and piezoelectric constants", "series": ["Fluorite oxides with 2 Y on cation sites and 2 Nb on cation sites, in a cell of 32 formula units, stress-free: the host changes", "ZrO2 with 2 X on cation sites and 2 Nb on cation sites, in a cell of 32 formula units, stress-free: the element X changes", "ZrO2 with n Y on cation sites and n Nb on cation sites, in a cell of 32 formula units, stress-free: the number n changes", "ZrO2 with 2 Y on cation sites and 2 X on cation sites, in a cell of 32 formula units, stress-free: the element X changes"], "method": "Plane-wave PAW DFT in our DFT code, at 0 K, in a neutral periodic cell of 32 formula units, Zr28Y2Nb2O64, with a smooth cutoff centred at 570 eV (510 in HSE06). Structures were searched with the learned potential PET-MAD, and relaxed on the forces of r²SCAN+rVV10. The cations are in one fixed quasi-random arrangement. The search for the tetragonal phase leans against forms in which Hf and Zr lose their eighth bond, so such a form can lie lower. The cell's edges are relaxed and its angles held, but for the monoclinic one. Values in r²SCAN, PBEsol, LDA and HSE06 are each relaxed again in that functional, on its own lattice. Gaps are between the last filled and the first empty level on four k-points that include Γ, after a search for lower electronic states. Optical permittivities and Born charges are by perturbation theory, on k-points that our DFT code refines. The ions' harmonic response, the stiffness and the Berry phases are by finite differences on the k-point (¼, ¼, ¼), and in HSE06 on those four points.", "definitions": "Permittivities are relative and at fixed strain, stiffnesses are at fixed field, and piezoelectric constants are the proper ones. All are those of one domain, with no part from moving walls, hopping defects or a change of phase. Axes 1, 2 and 3 are x, y and z, which lie along or near each cell's a, b and c. In the polar phase a is the long axis, and c points along the polarisation as counted from the fluorite structure. The tetragonal phase has a cell like the fluorite's, and its fourfold axis is that of its largest shift, which is usually a. d33f is along c, with the plane across it clamped. A mean is a third of the trace. The effective polar frequency is that at which one vibration with all the Born charges' strength would give the ions' part of the permittivity. The shifts are means along axis 3, for a field or a strain along it, and linearity is tested only there. Coordinations are Hoppe's effective ones.", "known_errors": ["Mean errors of r²SCAN+rVV10 against measurements at room temperature, with marks that were set beforehand: monoclinic and polar fluorites' static permittivity, 17% on 4 values (mark 25%); bulk yttria-stabilised zirconia's static permittivity, 21% on 4 values (mark 20%) and 44% on 1 change with doping, which misses; doped tetragonal and cubic films' static permittivity, 41% on 6 values (mark 25%), which misses; yttria-stabilised zirconia's optical permittivity, 9% on 1 value (mark 10%).", "For HfO2 and its alloys alone, the sizes were off by these amounts: static permittivity −31 to +145% (8 values).", "For ZrO2 and its alloys alone, the sizes were off by these amounts: static permittivity −11 to +27% (6 values); optical permittivity +9% (1 value).", "Laboratories differ by up to about half on these permittivities. Stiffnesses, piezoelectric constants, strained films and uncompensated vacancies weren't checked against measurements.", "Against denser k-meshes, in one or two doped cells, the semilocal permittivities, stiffnesses and e33 moved by 0.2% at most, and the shears' e by under 2%, but the one k-point splits tetragonal HfO2's two equal principal values by up to 6%.", "In 16 polar cells VASP, along our DFT code's patterns of shifts, differed on average by 2.9% in the ions' part of ε33, 3.7% in e33 and 0.6% in C33.", "In 3 doped hafnias, the standard deviation between two or three quasi-random arrangements was 0 to 2% in the monoclinic phase's mean static permittivity, 1 to 5% in the polar one's, 18 to 39% in the tetragonal one's and 7 to 43% in e33.", "In 5 doped zirconias, the standard deviation between two or three quasi-random arrangements was 0 to 1% in the monoclinic phase's mean static permittivity, 1 to 10% in the polar one's, 2 to 7% in the tetragonal one's and 3 to 32% in e33."], "phases": {"polar orthorhombic (Pca2₁)": {"mean_static_permittivity": {"r²SCAN+rVV10": 26.0, "r²SCAN": 27.0, "PBEsol": 27.4, "LDA": 25.4, "HSE06": 26.0}, "static_permittivity_11_22_33": {"r²SCAN+rVV10": [22.1, 28.1, 28.0], "r²SCAN": [22.5, 29.3, 29.1], "PBEsol": [23.4, 30.1, 28.6], "LDA": [21.9, 27.8, 26.4], "HSE06": [21.6, 28.2, 28.1]}, "mean_optical_permittivity": {"r²SCAN+rVV10": 5.09, "r²SCAN": 5.07, "PBEsol": 5.56, "LDA": 5.55, "HSE06": 4.71}, "e33_C_per_m2": {"r²SCAN+rVV10": -1.75, "r²SCAN": -1.59, "PBEsol": -1.61, "LDA": -1.82, "HSE06": -1.5}, "e31_C_per_m2": {"r²SCAN+rVV10": -1.87, "r²SCAN": -2.21, "PBEsol": -1.73, "LDA": -1.3, "HSE06": -2.31}, "e32_C_per_m2": {"r²SCAN+rVV10": -1.97, "r²SCAN": -2.0, "PBEsol": -1.83, "LDA": -1.72, "HSE06": -1.9}, "e15_C_per_m2": {"r²SCAN+rVV10": -0.27, "r²SCAN": -0.33, "PBEsol": -0.27, "LDA": -0.18, "HSE06": -0.36}, "e24_C_per_m2": {"r²SCAN+rVV10": 0.79, "r²SCAN": 0.8, "PBEsol": 0.83, "LDA": 0.82, "HSE06": 0.7}, "d33_pm_per_V": {"r²SCAN+rVV10": -2.9, "r²SCAN": -2.0, "PBEsol": -2.6, "LDA": -3.7, "HSE06": -1.7}, "d31_pm_per_V": {"r²SCAN+rVV10": -3.2, "r²SCAN": -4.9, "PBEsol": -2.9, "LDA": -1.0, "HSE06": -5.7}, "d32_pm_per_V": {"r²SCAN+rVV10": -3.1, "r²SCAN": -3.0, "PBEsol": -3.0, "LDA": -2.8, "HSE06": -2.5}, "d15_pm_per_V": {"r²SCAN+rVV10": -3.1, "r²SCAN": -4.1, "PBEsol": -3.3, "LDA": -2.0, "HSE06": -4.6}, "d24_pm_per_V": {"r²SCAN+rVV10": 9.3, "r²SCAN": 9.6, "PBEsol": 10.6, "LDA": 9.8, "HSE06": 8.2}, "d33f_pm_per_V": {"r²SCAN+rVV10": -4.82, "r²SCAN": -4.32, "PBEsol": -4.58, "LDA": -5.03, "HSE06": -3.91}, "C11_C22_C33_GPa": {"r²SCAN+rVV10": [358, 378, 364], "r²SCAN": [331, 376, 369], "PBEsol": [349, 367, 354], "LDA": [390, 386, 364], "HSE06": [325, 391, 385]}, "C23_C13_C12_GPa": {"r²SCAN+rVV10": [123, 105, 139], "r²SCAN": [122, 96, 125], "PBEsol": [123, 108, 139], "LDA": [131, 126, 161], "HSE06": [126, 93, 123]}, "C44_C55_C66_GPa": {"r²SCAN+rVV10": [85, 85, 122], "r²SCAN": [83, 79, 115], "PBEsol": [79, 81, 116], "LDA": [84, 90, 127], "HSE06": [86, 77, 116]}, "Hill_bulk_and_shear_moduli_GPa": {"r²SCAN+rVV10": [203, 105], "r²SCAN": [195, 102], "PBEsol": [201, 100], "LDA": [219, 107], "HSE06": [197, 104]}, "gap_eV": {"r²SCAN+rVV10": 3.59, "r²SCAN": 3.6, "PBEsol": 3.16, "LDA": 3.18, "HSE06": 4.79}, "lattice_constants_A": {"r²SCAN+rVV10": [5.276, 5.069, 5.091], "r²SCAN": [5.293, 5.08, 5.106], "PBEsol": [5.262, 5.059, 5.08], "LDA": [5.217, 5.023, 5.039], "HSE06": [5.276, 5.065, 5.092]}, "what_explains_them_in_r²SCAN+rVV10": {"volume_per_cation_site_A3": 34.04, "density_g_per_cm3": 6.009, "by_element": {"Y": {"coordination": 6.8, "bond_A": 2.263, "bader_charge_e": 2.25, "mean_born_charge_e": 4.04, "shift_against_O_pm_per_MV_per_cm": 1.0, "shift_against_O_pm_per_percent_of_strain": -1.76}, "Zr": {"coordination": 6.7, "bond_A": 2.146, "bader_charge_e": 2.69, "mean_born_charge_e": 5.39, "shift_against_O_pm_per_MV_per_cm": 0.94, "shift_against_O_pm_per_percent_of_strain": -1.24}, "Nb": {"coordination": 6.4, "bond_A": 2.043, "bader_charge_e": 2.88, "mean_born_charge_e": 6.26, "shift_against_O_pm_per_MV_per_cm": 0.92, "shift_against_O_pm_per_percent_of_strain": -1.18}, "O": {"coordination": 3.3, "bond_A": 2.141, "bader_charge_e": -1.34, "mean_born_charge_e": -2.68}}, "largest_shear_stress_that_the_held_shape_leaves_GPa": 0.4, "anions'_mean_polar_shift_A": 0.286, "effective_polar_frequency_per_cm": 299, "ions'_part_of_the_permittivity_33": {"linear": 23.0, "between fields of ±1 MV/cm": 23.0}, "with_the_ions_clamped": {"e33_C_per_m2": 0.66, "C33_GPa": 420}, "ions'_part_of_e33_C_per_m2": {"linear": -2.4, "between strains of ±0.5%": -2.41}}}, "tetragonal (P4₂/nmc)": {"mean_static_permittivity": {"r²SCAN+rVV10": 43.8, "r²SCAN": 48.6, "PBEsol": 46.7, "LDA": 37.8, "HSE06": 46.2}, "static_permittivity's_principal_values": {"r²SCAN+rVV10": [20.3, 51.9, 59.1], "r²SCAN": [19.9, 60.0, 66.0], "PBEsol": [22.2, 53.2, 64.7], "LDA": [24.5, 36.8, 52.2], "HSE06": [20.3, 55.6, 62.8]}, "mean_optical_permittivity": {"r²SCAN+rVV10": 5.11, "r²SCAN": 5.07, "PBEsol": 5.59, "LDA": 5.6, "HSE06": 4.73}, "Hill_bulk_and_shear_moduli_GPa": {"r²SCAN+rVV10": [188, 67]}, "gap_eV": {"r²SCAN+rVV10": 3.75, "r²SCAN": 3.77, "PBEsol": 3.32, "LDA": 3.28, "HSE06": 4.99}, "lattice_constants_A": {"r²SCAN+rVV10": [5.202, 5.103, 5.088], "r²SCAN": [5.231, 5.112, 5.1], "PBEsol": [5.177, 5.093, 5.075], "LDA": [5.101, 5.062, 5.036], "HSE06": [5.208, 5.096, 5.083]}, "share_of_Hf_and_Zr_with_eight_bonds_of_those_that_vacancies_allow": {"r²SCAN+rVV10": 1.0, "r²SCAN": 1.0, "PBEsol": 1.0, "LDA": 1.0, "HSE06": 1.0}, "what_explains_them_in_r²SCAN+rVV10": {"volume_per_cation_site_A3": 33.77, "density_g_per_cm3": 6.058, "by_element": {"Y": {"coordination": 7.7, "bond_A": 2.308, "bader_charge_e": 2.26, "mean_born_charge_e": 4.03, "shift_against_O_pm_per_MV_per_cm": 1.84}, "Zr": {"coordination": 6.7, "bond_A": 2.154, "bader_charge_e": 2.7, "mean_born_charge_e": 5.46, "shift_against_O_pm_per_MV_per_cm": 2.09}, "Nb": {"coordination": 4.3, "bond_A": 1.926, "bader_charge_e": 2.84, "mean_born_charge_e": 6.1, "shift_against_O_pm_per_MV_per_cm": 3.04}, "O": {"coordination": 3.2, "bond_A": 2.145, "bader_charge_e": -1.34, "mean_born_charge_e": -2.7}}, "anions'_mean_tetragonal_shift_along_a_b_c_A": [0.25, 0.09, 0.03], "effective_polar_frequency_per_cm": 221, "ions'_part_of_the_permittivity_33": {"linear": 53.8, "between fields of ±1 MV/cm": 54.0}}}, "monoclinic (P2₁/c)": {"mean_static_permittivity": {"r²SCAN+rVV10": 20.7, "r²SCAN": 21.0, "PBEsol": 21.5, "LDA": 20.2, "HSE06": 20.2}, "static_permittivity's_principal_values": {"r²SCAN+rVV10": [16.5, 21.9, 23.5], "r²SCAN": [17.0, 22.2, 23.9], "PBEsol": [17.3, 22.6, 24.5], "LDA": [16.3, 21.2, 23.1], "HSE06": [16.6, 21.1, 22.8]}, "mean_optical_permittivity": {"r²SCAN+rVV10": 4.94, "r²SCAN": 4.89, "PBEsol": 5.36, "LDA": 5.35, "HSE06": 4.54}, "Hill_bulk_and_shear_moduli_GPa": {"r²SCAN+rVV10": [160, 90]}, "gap_eV": {"r²SCAN+rVV10": 3.54, "r²SCAN": 3.5, "PBEsol": 3.07, "LDA": 3.12, "HSE06": 4.66}, "lattice_constants_A": {"r²SCAN+rVV10": [5.29, 5.132, 5.24], "r²SCAN": [5.337, 5.158, 5.23], "PBEsol": [5.301, 5.134, 5.216], "LDA": [5.24, 5.09, 5.189], "HSE06": [5.332, 5.155, 5.201]}, "what_explains_them_in_r²SCAN+rVV10": {"angles_deg": [90.0, 90.0, 99.0], "volume_per_cation_site_A3": 35.12, "density_g_per_cm3": 5.825, "by_element": {"Y": {"coordination": 6.8, "bond_A": 2.253, "bader_charge_e": 2.24, "mean_born_charge_e": 4.0, "shift_against_O_pm_per_MV_per_cm": 0.49}, "Zr": {"coordination": 6.7, "bond_A": 2.142, "bader_charge_e": 2.68, "mean_born_charge_e": 5.32, "shift_against_O_pm_per_MV_per_cm": 0.59}, "Nb": {"coordination": 6.4, "bond_A": 2.045, "bader_charge_e": 2.88, "mean_born_charge_e": 6.3, "shift_against_O_pm_per_MV_per_cm": 0.72}, "O": {"coordination": 3.4, "bond_A": 2.14, "bader_charge_e": -1.33, "mean_born_charge_e": -2.65}}, "largest_shear_stress_that_the_held_shape_leaves_GPa": 0.6, "effective_polar_frequency_per_cm": 341, "ions'_part_of_the_permittivity_33": {"linear": 16.8, "between fields of ±1 MV/cm": 16.8}}}}, "changes": {"from": "ZrO2, stress-free", "the polar phase's mean static permittivity": {"r²SCAN+rVV10": 1.0, "r²SCAN": 1.2, "PBEsol": 1.0, "LDA": 0.9, "HSE06": 1.2, "methods_agree_on_the_sign": "yes"}, "the polar phase's e33, in C/m²": {"r²SCAN+rVV10": -0.09, "r²SCAN": -0.11, "PBEsol": -0.05, "LDA": -0.04, "HSE06": -0.09, "methods_agree_on_the_sign": "yes"}, "the polar phase's d33 with its plane clamped, in pm/V": {"r²SCAN+rVV10": -0.39, "r²SCAN": -0.42, "PBEsol": -0.29, "LDA": -0.27, "HSE06": -0.35, "methods_agree_on_the_sign": "yes"}, "the tetragonal phase's mean static permittivity": {"r²SCAN+rVV10": -4.9, "r²SCAN": -8.2, "PBEsol": -4.8, "LDA": -2.4, "HSE06": -6.1, "methods_agree_on_the_sign": "yes"}, "the monoclinic phase's mean static permittivity": {"r²SCAN+rVV10": 0.9, "r²SCAN": 0.9, "PBEsol": 0.9, "LDA": 0.7, "HSE06": 1.0, "methods_agree_on_the_sign": "yes"}}, "r²SCAN+rVV10_structure_of_the_polar_phase": {"cell_A": [[10.551, 0.0, 0.0], [0.0, 10.138, 0.0], [0.0, 0.0, 10.183]], "fractional_positions": {"Y": "0.9873 0.9924 0.9983; 0.4868 0.4954 0.4992", "Zr": "0.9838 0.9914 0.4999; 0.0153 0.7573 0.7484; 0.0136 0.7587 0.2507; 0.9857 0.4917 0.9994; 0.9847 0.4917 0.5006; 0.0159 0.2578 0.7472; 0.0175 0.2591 0.2501; 0.7651 0.9910 0.7517; 0.7656 0.9908 0.2503; 0.7365 0.7599 0.0036; 0.7335 0.7606 0.5029; 0.7656 0.4920 0.2482; 0.7325 0.2571 0.0021; 0.7363 0.2568 0.4983; 0.4844 0.9911 0.9990; 0.4857 0.9928 0.5029; 0.5130 0.7583 0.7482; 0.5153 0.7605 0.2495; 0.4850 0.4920 0.0008; 0.5139 0.2587 0.7505; 0.2641 0.9896 0.7502; 0.2624 0.9912 0.2471; 0.2344 0.7559 0.9981; 0.2336 0.7588 0.4983; 0.2655 0.4892 0.7506; 0.2661 0.4923 0.2504; 0.2333 0.2578 0.0015; 0.2360 0.2589 0.5008", "Nb": "0.7661 0.4904 0.7515; 0.5152 0.2586 0.2519", "O": "0.8632 0.8484 0.8701; 0.8824 0.8566 0.6240; 0.8657 0.8572 0.3760; 0.8760 0.8490 0.1290; 0.9304 0.5827 0.8122; 0.8120 0.5874 0.5792; 0.9307 0.5913 0.3222; 0.8155 0.5878 0.0683; 0.8577 0.3603 0.8704; 0.8846 0.3572 0.6247; 0.8642 0.3583 0.3744; 0.8853 0.3569 0.1227; 0.9273 0.0944 0.8089; 0.8138 0.0898 0.5663; 0.9311 0.0929 0.3209; 0.8093 0.0937 0.0748; 0.6162 0.8855 0.8750; 0.6330 0.9027 0.6252; 0.6159 0.8952 0.3751; 0.6321 0.8963 0.1241; 0.6876 0.6450 0.8162; 0.5690 0.6746 0.5736; 0.6803 0.6553 0.3254; 0.5688 0.6596 0.0693; 0.6174 0.3968 0.8722; 0.6456 0.3929 0.6306; 0.6143 0.3830 0.3659; 0.6321 0.3918 0.1249; 0.6768 0.1545 0.8282; 0.5652 0.1646 0.5687; 0.6776 0.1604 0.3155; 0.5595 0.1636 0.0784; 0.3660 0.8558 0.8745; 0.3840 0.8581 0.6252; 0.3657 0.8634 0.3740; 0.3860 0.8556 0.1230; 0.4344 0.5906 0.8201; 0.3099 0.5960 0.5764; 0.4280 0.5958 0.3094; 0.3156 0.5857 0.0654; 0.3673 0.3563 0.8779; 0.3788 0.3502 0.6287; 0.3678 0.3494 0.3685; 0.3895 0.3518 0.1285; 0.4326 0.0897 0.8190; 0.3165 0.0886 0.5667; 0.4380 0.1008 0.3143; 0.3152 0.0869 0.0668; 0.1215 0.8865 0.8683; 0.1328 0.8934 0.6224; 0.1134 0.8952 0.3732; 0.1392 0.8862 0.1276; 0.1780 0.6524 0.8221; 0.0615 0.6622 0.5668; 0.1811 0.6590 0.3205; 0.0628 0.6601 0.0680; 0.1136 0.3896 0.8752; 0.1329 0.3954 0.6244; 0.1170 0.3943 0.3757; 0.1360 0.3997 0.1244; 0.1809 0.1563 0.8226; 0.0672 0.1606 0.5689; 0.1846 0.1582 0.3211; 0.0715 0.1689 0.0776"}}, "run_times": ["one phase's search with PET-MAD, and its r²SCAN+rVV10 relaxations in our DFT code, 3 runs (96 atoms): 204 to 312 s each on 4 vCPUs (AMD EPYC).", "one phase's search with PET-MAD, and its r²SCAN+rVV10 relaxations in our DFT code, 3 runs (96 atoms): 144 to 221 s each on 8 vCPUs (AMD EPYC).", "r²SCAN+rVV10 relaxations and responses to fields and strains, for 3 phases, in our DFT code (96 atoms): 1,907 s on 16 vCPUs (AMD EPYC).", "the phases relaxed again in r²SCAN, in our DFT code, with steps from PET-MAD (96 atoms): 225 s on 4 vCPUs (AMD EPYC).", "r²SCAN relaxations and responses to fields and strains, for 3 phases, in our DFT code (96 atoms): 1,429 s on 16 vCPUs (AMD EPYC).", "the phases relaxed again in PBEsol, in our DFT code, with steps from PET-MAD (96 atoms): 161 s on 4 vCPUs (AMD EPYC).", "PBEsol relaxations and responses to fields and strains, for 3 phases, in our DFT code (96 atoms): 857 s on 16 vCPUs (AMD EPYC).", "the phases relaxed again in LDA, in our DFT code, with steps from PET-MAD (96 atoms): 179 s on 4 vCPUs (AMD EPYC).", "LDA relaxations and responses to fields and strains, for 3 phases, in our DFT code (96 atoms): 630 s on 16 vCPUs (AMD EPYC).", "HSE06 relaxations and responses to fields and strains, for 3 phases, in our DFT code (96 atoms): 325 s on one H200."]}